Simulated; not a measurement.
{"formula": "CaBi3O4Br3", "space_group": "I4mm", "property": "band gap", "method": {"name": "HSE06, without phonons or spin–orbit coupling, but for the values that name the coupling", "program": "dft", "known_error": "In our tests on 56 compounds of Tl, Pb or Bi, HSE06 without spin–orbit coupling missed the measured gap by 0.5 eV on average, and was usually too wide."}, "notes": ["HSE06's band edges were sought on its k-mesh, at points where the ground state's bands lie at or near their edges, and where its own levels pointed to a narrower gap. So a place that symmetry doesn't fix is usually taken from those bands, and is only rough.", "The change that spin–orbit coupling makes to the gap is from HSE06 made self-consistent with it.", "In our tests on 16 gaps under 4 eV, HSE06 with the coupling was 0.2 eV narrower than measured on average, and it can be 1 eV narrower in an ionic crystal.", "Coordinates of k are in the reciprocal axes of the conventional cell."], "values": {"band_gap_eV": 1.8, "gap_type": "indirect", "valence_top_at": "near k = (0.1, 0.1, 1)", "conduction_bottom_at": "zone-boundary point k = (0, 0, 1)", "least_direct_gap_eV": 1.89, "least_direct_gap_at": "zone-boundary point k = (0, 0, 1)", "band_gap_with_spin_orbit_eV": 1.51, "least_direct_gap_with_spin_orbit_eV": 1.6}, "structure": {"cell": {"a": 3.922, "c": 28.504}, "sites": [["Ca", "2a", 0, 0, 0], ["Bi", "2a", 0, 0, 0.2719], ["Bi", "2a", 0, 0, 0.4202], ["Bi", "2a", 0, 0, 0.6844], ["O", "4b", 0, 0.5, 0.2307], ["O", "4b", 0, 0.5, 0.4546], ["Br", "2a", 0, 0, 0.136], ["Br", "2a", 0, 0, 0.5528], ["Br", "2a", 0, 0, 0.8323]], "relaxed_in": "r²SCAN+rVV10", "starting_structure": "a calculated one, made by putting other elements into a structure from the Materials Project or the Crystallography Open Database and relaxing it with the learned potential PET-OMat"}, "ground_state": {"method": "r²SCAN+rVV10", "program": "dft", "energy_above_hull_meV_per_atom": 25, "band_gap_eV": 1.23, "band_gap_with_spin_orbit_eV": 0.97, "magnetic_order": "none"}, "notes_on_the_results": {"notes": ["At their nearest, the two edges' k-points lie 0.24 Å⁻¹ apart."]}, "run_times": {"this_property": ["HSE06 single point with band energies, 2 runs (11 atoms): 12 s (25 k-points, bands at 3 k-points) and 30 s (81 k-points, bands at 7 k-points) on 16 vCPUs (AMD EPYC).", "HSE06+SOC single point with band energies (11 atoms, 25 k-points, bands at 3 k-points): 82 s on 16 vCPUs (AMD EPYC).", "Together these used 33 vCPU-minutes."]}}